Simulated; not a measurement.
{"formula": "K2AgLaCl6", "space_group": "P2_1/c", "property": "relaxed structure and formation energy", "method": {"name": "r²SCAN+rVV10", "program": "dft"}, "notes": ["A learned potential took the relaxation's first steps, and DFT finished it. No distortion of lower symmetry was looked for, except any that an order of spins or orbitals brings, so the crystal may be unstable against one.", "The hull is built from a list of measured and predicted phases of these elements, in the same method. Most of those were relaxed by a learned potential and then loosely by DFT, which in a few left the potential's cell as it was.", "In our tests the cohesive energies of 22 transition metals missed by 0.4 eV per atom on average, and a compound carries its elements' errors in proportion.", "A label such as Cl1 counts that element's sites, in the structure's order.", "The formation energy is relative to bcc K, fcc Ag, double hcp La and Cl₂ molecules.", "r²SCAN+rVV10 puts Cu's and Ag's filled d levels too high, so such a compound's gap is typically 1 to 2 eV too narrow, and can close."], "values": {"formation_energy_eV_per_atom": -2.169, "energy_above_hull_meV_per_atom": 60, "cohesive_energy_eV_per_atom": 3.88, "band_gap_eV": 3.98, "gap_is_direct": true, "least_direct_gap_eV": 3.98, "density_g_per_cm3": 3.13, "volume_Å3_per_atom": 28.5, "magnetic_order": "none", "dimensions_of_bonding": 3, "is_polar": false, "nearest_neighbours_Å": {"Ag–Cl": 2.71, "La–Cl": 2.77, "K–Cl": 3.1}, "neighbours": {"K": "8 Cl at 3.10 to 3.75 Å [1 more Cl at 4.28 Å]", "Ag": "6 Cl (2 at 2.71, 2 at 2.75 and 2 at 2.77 Å) [AgCl₆ octahedron, angles 87 to 93°]", "La": "6 Cl (2 at 2.77 and 4 at 2.78 Å) [LaCl₆ octahedron]", "Cl1": "1 Ag at 2.77 Å, 1 La at 2.78 Å and 3 K (1 at 3.11, 1 at 3.30 and 1 at 3.54 Å)", "Cl2": "1 Ag at 2.75 Å, 1 La at 2.78 Å and 3 K (1 at 3.12, 1 at 3.31 and 1 at 3.75 Å)", "Cl3": "1 Ag at 2.71 Å, 1 La at 2.77 Å and 2 K at 3.10 and 3.12 Å"}, "lowest_mixture_of_other_formulas": [{"formula": "K2LaCl5", "space_group": "Pnma", "share_of_atoms": 0.8, "formation_energy_eV_per_atom": -2.618, "structure_is_from": "the Materials Project"}, {"formula": "AgCl", "space_group": "Fm-3m", "share_of_atoms": 0.2, "formation_energy_eV_per_atom": -0.673, "structure_is_from": "the Materials Project"}], "energy_above_that_mixture_meV_per_atom": 60}, "structure": {"cell": {"a": 7.13, "b": 7.719, "c": 12.344, "beta": 122.95}, "sites": [["K", "4e", 0.2114, 0.0857, 0.7457], ["Ag", "2a", 0, 0, 0], ["La", "2d", 0.5, 0, 0.5], ["Cl", "4e", 0.1258, 0.1914, 0.443], ["Cl", "4e", 0.256, 0.6942, 0.4413], ["Cl", "4e", 0.3641, 0.0365, 0.2436]], "relaxed_in": "r²SCAN+rVV10", "before_relaxation": {"source": "a calculated one from the Alexandria database", "space_group": "P2_1/c", "cell": {"a": 7.416, "b": 7.841, "c": 12.724, "beta": 124.48}, "sites": [["K", "4e", 0.2226, 0.0742, 0.7478], ["Ag", "2a", 0, 0, 0], ["La", "2d", 0.5, 0, 0.5], ["Cl", "4e", 0.1408, 0.1937, 0.444], ["Cl", "4e", 0.253, 0.7032, 0.4442], ["Cl", "4e", 0.3556, 0.0357, 0.245]]}}, "notes_on_the_results": {"notes": ["Through its 6 Cl, Ag shares corners with 6 La. Through its 6 Cl, La shares corners with 6 Ag. That count leaves out K.", "Another structure of this formula, one from the Materials Project in space group Fm-3m, lies 79 meV per atom above the crystal.", "No moments survive from a start with parallel spins.", "The band gap is direct, at the zone-boundary point k = (0, 0.5, 0.5). Here k is in the reciprocal axes of the conventional cell."], "on_the_method": {"known_error": "On compounds with a large volume per atom in our tests, it missed measured formation enthalpies by 0.06 eV per atom and volumes by 1.7% on average. Its competing phases and elements may have used any of our builds. Put on one zero, their energies agreed within 0.13 meV per atom in nine of ten, but about one magnetic run in fifty ended in another state."}}, "run_times": {"relaxation_and_ground_state": ["The learned potential PET-MAD, first guess at the structure, which DFT may not use (20 atoms): 16 s on 4 vCPUs (Intel Xeon).", "r²SCAN+rVV10 single point, 2 runs (20 atoms): 13 s (72 k-points) and 19 s (24 k-points, spin-polarised) on 16 vCPUs (Intel Xeon).", "r²SCAN+rVV10 relaxation (20 atoms, 24 k-points, 5 steps): 14 s on 16 vCPUs (Intel Xeon).", "r²SCAN+rVV10 single point with band energies, 2 runs (20 atoms, 24 k-points): 13 s (bands at 55 k-points) and 24 s (bands at 73 k-points) on 16 vCPUs (Intel Xeon).", "Together these used 23 vCPU-minutes."]}}